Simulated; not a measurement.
{"step": "CHCHCHC* → CCHCHC* + H*", "face": "Pt(111)", "about": "Part of a network of reactions for the thermal atomic layer deposition of Pt on itself. The slab was cut from the crystal at rev-vdW-DF2's lattice (a = 3.954 Å), and is 6.8 Å thick, with its lowest 50% of atoms held. In rev-vdW-DF2's tests of this slab with Cl, CO and an adatom, a finer k-mesh than the energies' moved an energy of adsorption by up to 0.02 eV (1.5%), a wider cell (where the site was the same) by 0.03 eV (1.7%), and more held layers by 0.04 eV (2.7%), where the percentages are of those energies' mean size.", "method": "Plane-wave PAW DFT in our DFT code. rev-vdW-DF2 made the structures and vibrations, from starts that learned potentials proposed, and r²SCAN+rVV10, optB88-vdW and RPBE are single points on those structures. optB88-vdW is close kin to rev-vdW-DF2, so their agreement shows little, and RPBE has no dispersion, so it binds large fragments too weakly. A star marks what is adsorbed. Each fragment is alone in its cell on a clean face, where a film that grows is crowded and rough. Energies are electronic, with no zero-point energy unless they say so. The slab is Pt76, with its lowest 38 atoms held, in a cell of 1.29 nm² by 22.5 Å, with a dipole correction. Its k-mesh is 2×2 shifted for structures and 3×3 shifted for energies, which are extrapolated from a Gaussian smearing of 0.2 eV. Each energy had a search for lower electronic states. rev-vdW-DF2's also tested for a magnet, and the other methods have spin only where it found one. Wavenumbers are with the slab held still, so by the reduced mass the stretch of a bond to one of its atoms is too low, by up to about half where that atom is much the lighter. Reactants and products are each at their lowest found, and apart, from runs that aren't among those timed here. Atoms count as bonded within 1.22 times the sum of their covalent radii plus 0.1 Å, and hollows of different stacking aren't told apart.", "search": "The learned potential PET-MAD began 18 scans and 40 guesses with the bonds half made, and refined the lowest, which it also tried at 24 other places. Another learned potential climbed from 32 copies of the lowest tops. DFT tried 2 of the lowest paths, and a lower one may exist. Moves between sites and conformers are taken to be faster than the step. One calculator jumped between all these structures, which is the likely cause of any warning on its trajectory's energy.", "known_errors": ["Against 15 barriers of small molecules on Ru, Rh, Ir and NiAl, derived from measurements (three are those of functionals that match molecular beams, one of them RPBE), the mean absolute error was 0.41 eV (46% of the mean size) in rev-vdW-DF2, 0.50 (55%) in r²SCAN+rVV10, 0.35 (39%) in optB88-vdW and 0.16 (18%) in RPBE. On average rev-vdW-DF2 put the 7 from the gas 0.56 eV (77%) too low, the 5 splittings on the surface 0.29 eV (31%) too low and the 3 recombinations 0.28 eV (22%) too high. In rev-vdW-DF2, 29 differences between them of over 0.2 eV (0.87 on average) were 58% off, and 86% had the right sign. So rev-vdW-DF2 missed our pass mark (0.2 eV and 25%, with differences under 50% off and 85% right in sign). RPBE met it. Trends between faces are barely tested. No measured case had a halogen, a precursor or a large ligand, or was on Mo or a silicide.", "A random 162 steps were searched again on PET-MAD alone, about three times as hard and from another seed. In rev-vdW-DF2 its top was over 0.1 eV lower (about 14% of a typical barrier) in 24, and that much higher in 11. Only 10 of the lower ones were converged saddles that lead to the products, and those were at most 0.5 eV lower.", "As a test of the program alone, VASP made r²SCAN+rVV10 single points on the same structures for 1099 steps of smaller fragments without spin. Its barriers differed from our DFT code's by a mean 0.004 eV (0.6% of their mean size), and by at most 0.03."], "outcome": "The top is a saddle that was converged on DFT's forces, with a negative curvature along its mode. DFT relaxations from its two sides gave the structures before and after it. Those could stop at 0.05 eV/Å, so either may be a shelf and no true minimum.", "top_above_the_reactants_eV": {"rev-vdW-DF2": 0.46, "r²SCAN+rVV10": 0.29, "optB88-vdW": 0.71, "RPBE": 0.77, "range": "0.48 eV, 86% of their mean size (0.42 eV without RPBE)"}, "reaction_energy_eV": {"rev-vdW-DF2": -0.17, "r²SCAN+rVV10": -0.39, "optB88-vdW": 0.06, "RPBE": 0.11, "range": "0.50 eV, 274% of their mean size (0.45 eV without RPBE)", "signs": "differ"}, "rates": {"about": "By transition-state theory, at kT/h over the highest in free energy of the top and the two sides, with no tunnelling, diffusion or count of equivalent paths. Where two fragments meet, a constant is per site, and is to be multiplied by both coverages. The adsorbate's atoms vibrate harmonically on a rigid slab, with imaginary modes and those under 50 cm⁻¹ raised to that, which understates the entropy of what is loosely bound.", "°C": [200, 300, 400], "forward": {"rev-vdW-DF2_zero_point_change_to_the_top_eV": -0.15, "rev-vdW-DF2_prefactor_over_the_top_at_300_°C_per_s": "3.4e+12", "log10_rate_constant_per_s": {"rev-vdW-DF2": [9.1, 9.7, 10.2], "r²SCAN+rVV10": [10.9, 11.3, 11.5], "optB88-vdW": [6.5, 7.6, 8.4], "RPBE": [5.8, 7.1, 7.9], "range": [5.1, 4.2, 3.6], "range_without_RPBE": [4.4, 3.7, 3.1]}}, "backward": {"rev-vdW-DF2_zero_point_change_to_the_top_eV": 0.01, "rev-vdW-DF2_prefactor_over_the_top_at_300_°C_per_s": "8.6e+12", "log10_rate_constant_per_s": {"rev-vdW-DF2": [6.0, 7.2, 8.1], "r²SCAN+rVV10": [5.5, 6.8, 7.8], "optB88-vdW": [5.9, 7.1, 8.0], "RPBE": [5.7, 7.0, 7.9], "range": [0.5, 0.4, 0.3], "range_without_RPBE": [0.5, 0.4, 0.3]}}}, "in_rev-vdW-DF2": {"apart": {"CHCHCHC*": "C to 3 Pt; C to 1 Pt (×2)", "CCHCHC*": "C to 3 Pt (×2); C to 1 Pt (×2)", "H*": "H to 3 Pt"}, "along_the_path": {"before": {"eV_against_the_top_on_the_structures_mesh": -0.43, "parting_C6–H7_Å": 1.1, "bonded": "C to 3 Pt; C to 1 Pt (×2); C to 2 Pt"}, "top": {"eV_against_the_top_on_the_structures_mesh": 0.0, "parting_C6–H7_Å": 1.51, "bonded": "C to 3 Pt (×2); C to 1 Pt (×2); H to 1 Pt"}, "after": {"eV_against_the_top_on_the_structures_mesh": -0.46, "parting_C6–H7_Å": 2.54, "bonded": "C to 3 Pt (×2); C to 1 Pt (×2); H to 1 Pt"}}, "at_the_top": {"bonds_to_the_slab_Å": {"C1–Pt(s)": [1.97, 2.01, 2.1], "C2–Pt(s)": [2.23], "C4–Pt(s)": [2.24], "C6–Pt(s)": [2.01, 2.05, 2.11], "H7–Pt(s)": [1.65]}, "own_bonds_Å": {"C1–C2": 1.43, "C2–H3": 1.09, "C2–C4": 1.48, "C4–H5": 1.09, "C4–C6": 1.44}, "bader_charge_e": -0.3, "bader_charges_e": {"C1": -0.25, "C2": -0.02, "H3": 0.09, "C4": -0.02, "H5": 0.09, "C6": -0.26, "H7": 0.07}, "work_function_eV": {"clean": 5.95, "with_it": 5.25}, "d_band_centre_of_the_bonded_atoms_when_clean_eV": -2.18, "largest_move_of_a_slab_atom_Å": 0.25, "wavenumbers_cm-1": "802i 263 298 386 395 450 463 492 509 619 761 780 852 959 1110 1154 1249 1331 1886 3067 3079", "structure_Å": "C1 0.00 0.00 1.12; C2 -1.03 0.40 2.03; H3 -0.86 1.10 2.85; C4 -2.21 -0.49 2.04; H5 -2.92 -0.46 2.87; C6 -2.11 -1.61 1.14; H7 -2.70 -2.84 1.78; Pt(s) -0.47 -1.59 -0.03; Pt(s) -1.06 1.48 0.08; Pt(s) 1.72 0.25 0.20; Pt(s) -3.27 -0.18 0.09; Pt(s) -2.92 -3.23 0.19"}}, "run_times": ["a search for a fragment's poses with the learned potential PET-MAD (83 atoms): 523 s on 16 vCPUs (Intel Xeon).", "a search for a step's saddles with the learned potential PET-MAD (83 atoms): 756 s on 16 vCPUs (AMD EPYC).", "rev-vdW-DF2 search for a saddle and its ends in our DFT code, with the learned potential PET-MAD choosing the steps (83 atoms): 897 s on 16 vCPUs (AMD EPYC).", "rev-vdW-DF2 relaxation of a slab in our DFT code (76 atoms): 85 s on 16 vCPUs (Intel Xeon).", "rev-vdW-DF2 single point on a slab in our DFT code, with a search for lower electronic states, 3 runs (76 to 83 atoms): 46 to 482 s each on 16 vCPUs (AMD EPYC, Intel Xeon).", "r²SCAN+rVV10 single point on a slab in our DFT code, with a search for lower electronic states, 2 runs (76 to 83 atoms): 208 to 290 s each on 16 vCPUs (AMD EPYC).", "optB88-vdW single point on a slab in our DFT code, with a search for lower electronic states, 2 runs (76 to 83 atoms): 71 to 124 s each on 16 vCPUs (AMD EPYC, Intel Xeon).", "RPBE single point on a slab in our DFT code, with a search for lower electronic states, 2 runs (76 to 83 atoms): 78 to 79 s each on 16 vCPUs (AMD EPYC).", "searches for saddles and their ends with a learned potential, and not DFT (83 atoms): 19 s on one shared H100.", "rev-vdW-DF2 force constants of an adsorbate by finite differences in our DFT code, 2 runs (83 atoms): 685 to 688 s each on 16 vCPUs (AMD EPYC)."]}